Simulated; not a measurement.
{"material": "amorphous Tm₂O₃ on monolayer MoS₂", "family": "amorphous insulators on monolayer channels", "design": {"channel": "MoS2", "host": "Tm", "guest": null, "share": 0.3, "nitrogen": 0}, "what": "one periodic stack of partly crystallised Tm₂O₃ and monolayer MoS₂, with two interfaces", "formula": "Mo12Tm44H8O70S24", "method": "A stack is periodic, with one perfect trigonal prismatic sheet of 12 formula units between the two faces of a film of the insulator. The film was melted and quenched alone by the learned potential PET-MAD, with every mass set to 25 u, and four hydrogens on each face, which extra anions balance (two H₂O in an oxide). Restraints kept it within 21 Å, the anions apart, and each hydrogen on an anion near its face. That potential, with D3's dispersion, laid the sheet on the film and set the stack's height. Then r²SCAN+rVV10 relaxed its atoms for up to about eight steps at Γ, and r²SCAN at one other k-point lined up the sheet and the film's middle by the potentials at their atoms. The insulator's edges are medians over 6 cells of the glass alone, which PET-MAD quenched and r²SCAN relaxed. They are from PBE0 with 1/ε∞ of exact exchange, in one snapshot of PET-MAD's zero-point and 300 K vibrations. The sheet is cut from the 2H crystal, as r²SCAN+rVV10 relaxes that. Its edges are the free sheet's in HSE06, each moved as spin–orbit coupling moves r²SCAN's. The code is our DFT code, but for the crystal, the spin–orbit shifts and the glass's ε∞, which are VASP's.", "check_against_measurements": {"summary": "This method failed its check, against 20 barriers for holes by photoemission on MoS₂ and WS₂ of one or more layers. A change of insulator was 1.31 eV off (root mean square), where 0.5 was allowed and predicting no change gives 1.28. The values were 1.0 eV off, and the worst, one each of TiO₂ and ZnO, 2.5 eV. Three changes of channel on silica were 0.95 eV off, against 0.57. Six conduction edges by internal photoemission were from 0.4 eV too low to 1.4 eV too high. These figures are from before hydrogen was tethered to the anions in the melt. The channel's gap, which the barrier for electrons subtracts, is unchecked, as are the density, the permittivity and the bonds.", "properties": {}}, "known_limit": "Where our DFT code holds a lanthanide's 4f shell in the core, it uses pslibrary's PAW files with an added f projector. That projector was set by agreement with VASP, so a repeat in VASP isn't wholly independent.", "caveats": ["The barriers rest on the dipoles of the film's faces, which the potential and the assumed amount of hydrogen set, and the standard errors leave that out. The potential feels no long-range field, and nothing keeps a film unpolarised. So a stack's barriers are for the film's middle, between faces whose own can differ by 2 eV. An insulator that is grown on a sheet may meet it quite differently, and its screening of the sheet's gap isn't included.", "A stack has a gap if r²SCAN gives it over 0.3 eV at its one k-point. The others are averaged in, and the mean is unsound if they are the majority.", "The learned potential treated Tm as Lu. DFT has Tm with its 4f shell in the core, so the edges leave out any 4f levels.", "By our own rule, a cell is partly crystallised if its cations' strongest Bragg peak is over half a perfect crystal's. Glassy ones have 0.15 to 0.4 of it, and some lie between.", "The hybrid's gaps of these glasses can miss those of real films by about 2 eV either way. Silica's is 9.9 eV against a measured 8.9 (Afanas'ev and Stesmans, 2000).", "The quick quench leaves defects in some films, such as molecules of water, or silicon with under four anions."], "this_stack": {"electron_barrier_ev": 3.109, "hole_barrier_ev": 0.459, "r2scan_gap_at_one_k_point_ev": 1.442}, "mean_of_all_stacks": {"electron_barrier_ev": 3.193, "hole_barrier_ev": 0.374, "percent_with_a_gap": 100.0}, "partly_crystallised": true, "strongest_bragg_peak_of_the_cations": 0.52, "closest_pair_across_without_hydrogen": {"atoms": "S–O", "angstrom": 3.11}, "hydrogens_on_no_anion": 0, "oxygens_with_two_or_more_hydrogens": 0, "quench_ps": 14.1, "structure_from_learned_potential": {"lattice_angstrom": [[11.0, 0.0, 0.0], [-5.5, 9.526, 0.0], [0.0, 0.0, 24.375]], "sites_fractional": [["Mo", 0.1724, 0.6781, 0.0566], ["S", 0.8422, 0.3467, 0.9927], ["S", 0.8388, 0.3456, 0.117], ["Mo", 0.3379, 0.0098, 0.0579], ["S", 0.0076, 0.6798, 0.9924], ["S", 0.0056, 0.6782, 0.1203], ["Mo", 0.1732, 0.1775, 0.0571], ["S", 0.8412, 0.8457, 0.9925], ["S", 0.8404, 0.8458, 0.1203], ["Mo", 0.3397, 0.5115, 0.0565], ["S", 0.0081, 0.1776, 0.9925], ["S", 0.0065, 0.1788, 0.1206], ["Mo", 0.5062, 0.8455, 0.0564], ["S", 0.1742, 0.5126, 0.9922], ["S", 0.1718, 0.5118, 0.1202], ["Mo", 0.5066, 0.3456, 0.0569], ["S", 0.1736, 0.0115, 0.9936], ["S", 0.172, 0.0111, 0.1213], ["Mo", 0.6743, 0.6788, 0.0564], ["S", 0.3393, 0.3443, 0.993], ["S", 0.3405, 0.3441, 0.1204], ["Mo", 0.8407, 0.0117, 0.0562], ["S", 0.5065, 0.6786, 0.9927], ["S", 0.5087, 0.6808, 0.1194], ["Mo", 0.6715, 0.1765, 0.0557], ["S", 0.3391, 0.8451, 0.9933], ["S", 0.3393, 0.8432, 0.1212], ["Mo", 0.8401, 0.5141, 0.0557], ["S", 0.5013, 0.1764, 0.9946], ["S", 0.5074, 0.1788, 0.1207], ["Mo", 0.0069, 0.8451, 0.0567], ["S", 0.6721, 0.5112, 0.9924], ["S", 0.6735, 0.5125, 0.1204], ["Mo", 0.0084, 0.3449, 0.0558], ["S", 0.6729, 0.0105, 0.9923], ["S", 0.6741, 0.0123, 0.1197], ["O", 0.11, 0.3966, 0.5266], ["Tm", 0.5016, 0.7489, 0.4003], ["O", 0.5015, 0.4577, 0.6117], ["Tm", 0.7293, 0.8651, 0.275], ["O", 0.1574, 0.4217, 0.7443], ["O", 0.4113, 0.5509, 0.5256], ["O", 0.2859, 0.9404, 0.6264], ["O", 0.1896, 0.5304, 0.2986], ["O", 0.2792, 0.0583, 0.3815], ["O", 0.7006, 0.8715, 0.6265], ["O", 0.6252, 0.9764, 0.3873], ["Tm", 0.3351, 0.1317, 0.467], ["Tm", 0.8313, 0.0489, 0.7875], ["O", 0.4493, 0.8193, 0.481], ["O", 0.7834, 0.8278, 0.7622], ["O", 0.5712, 0.0785, 0.5558], ["Tm", 0.156, 0.0192, 0.5863], ["O", 0.042, 0.7506, 0.7707], ["Tm", 0.8471, 0.8829, 0.6803], ["O", 0.8729, 0.3038, 0.6248], ["O", 0.5239, 0.1413, 0.4354], ["Tm", 0.5337, 0.2308, 0.5987], ["O", 0.691, 0.702, 0.2271], ["O", 0.6557, 0.3839, 0.5383], ["O", 0.7015, 0.1682, 0.7823], ["Tm", 0.3695, 0.876, 0.5598], ["Tm", 0.4188, 0.9214, 0.6909], ["O", 0.8633, 0.1015, 0.6974], ["O", 0.6629, 0.223, 0.8894], ["O", 0.9742, 0.8509, 0.5534], ["Tm", 0.1244, 0.6005, 0.3668], ["O", 0.2056, 0.4217, 0.6335], ["Tm", 0.8191, 0.625, 0.7734], ["O", 0.8399, 0.1077, 0.2802], ["O", 0.0731, 0.2023, 0.3471], ["Tm", 0.057, 0.7456, 0.5042], ["O", 0.1914, 0.6799, 0.5508], ["Tm", 0.5504, 0.3371, 0.3735], ["O", 0.066, 0.9946, 0.6693], ["O", 0.0824, 0.4899, 0.8451], ["Tm", 0.0995, 0.2222, 0.6866], ["O", 0.41, 0.7691, 0.6277], ["O", 0.2431, 0.9401, 0.5123], ["O", 0.7254, 0.4838, 0.4295], ["O", 0.4297, 0.3516, 0.4409], ["Tm", 0.2831, 0.3555, 0.5677], ["O", 0.3494, 0.2011, 0.5564], ["O", 0.5479, 0.9139, 0.2501], ["O", 0.3691, 0.7441, 0.7538], ["O", 0.2948, 0.5496, 0.4083], ["O", 0.8753, 0.8733, 0.3337], ["Tm", 0.8545, 0.3594, 0.8431], ["O", 0.6822, 0.5048, 0.3181], ["Tm", 0.2538, 0.5895, 0.4893], ["Tm", 0.82, 0.6775, 0.3744], ["Tm", 0.6309, 0.0424, 0.4755], ["Tm", 0.3714, 0.7061, 0.2715], ["O", 0.3519, 0.5172, 0.2259], ["Tm", 0.5086, 0.4346, 0.7002], ["Tm", 0.5376, 0.6754, 0.6008], ["O", 0.6611, 0.3821, 0.6669], ["O", 0.313, 0.2544, 0.7044], ["O", 0.8127, 0.5393, 0.8553], ["Tm", 0.0533, 0.0082, 0.3864], ["O", 0.5345, 0.6978, 0.3155], ["Tm", 0.5615, 0.7162, 0.7763], ["Tm", 0.7628, 0.5571, 0.6027], ["Tm", 0.7716, 0.284, 0.7041], ["O", 0.6555, 0.7003, 0.4356], ["O", 0.9241, 0.2055, 0.8472], ["O", 0.6257, 0.9007, 0.8256], ["O", 0.9644, 0.8124, 0.439], ["O", 0.4009, 0.3685, 0.3282], ["O", 0.3532, 0.0206, 0.8335], ["Tm", 0.5557, 0.0416, 0.8418], ["O", 0.9216, 0.5542, 0.5549], ["O", 0.9175, 0.3799, 0.2349], ["O", 0.6999, 0.6727, 0.5499], ["O", 0.1208, 0.6284, 0.6766], ["Tm", 0.1107, 0.6014, 0.7732], ["Tm", 0.2549, 0.1185, 0.7743], ["O", 0.8812, 0.4587, 0.7614], ["Tm", 0.2983, 0.5919, 0.6883], ["Tm", 0.5354, 0.5292, 0.268], ["O", 0.0533, 0.5798, 0.4512], ["O", 0.5083, 0.6285, 0.6921], ["O", 0.6261, 0.2225, 0.3259], ["Tm", 0.0571, 0.3252, 0.2794], ["O", 0.7826, 0.0155, 0.5296], ["O", 0.5887, 0.5344, 0.7793], ["O", 0.8926, 0.0251, 0.4332], ["Tm", 0.0561, 0.4907, 0.5996], ["Tm", 0.8217, 0.8503, 0.4949], ["O", 0.5947, 0.1048, 0.6638], ["O", 0.0779, 0.1641, 0.583], ["O", 0.8357, 0.2345, 0.457], ["Tm", 0.4584, 0.0232, 0.3588], ["Tm", 0.0971, 0.8152, 0.6881], ["O", 0.3213, 0.3045, 0.83], ["Tm", 0.8462, 0.1444, 0.375], ["Tm", 0.8195, 0.4218, 0.3017], ["Tm", 0.5816, 0.5139, 0.4895], ["O", 0.2824, 0.965, 0.7323], ["Tm", 0.7427, 0.0767, 0.6099], ["Tm", 0.9872, 0.1815, 0.5013], ["O", 0.16, 0.1784, 0.4578], ["O", 0.0681, 0.1329, 0.7737], ["O", 0.3392, 0.7937, 0.3473], ["Tm", 0.2651, 0.347, 0.3908], ["Tm", 0.1349, 0.3303, 0.824], ["O", 0.9473, 0.3621, 0.3467], ["O", 0.8561, 0.6899, 0.676], ["O", 0.9619, 0.6256, 0.3358], ["Tm", 0.8355, 0.4197, 0.4815], ["H", 0.5575, 0.9668, 0.2173], ["H", 0.9119, 0.3911, 0.1959], ["H", 0.3587, 0.5188, 0.1866], ["H", 0.77, 0.1262, 0.2646], ["H", 0.7535, 0.5388, 0.8836], ["H", 0.2985, 0.9384, 0.8104], ["H", 0.6332, 0.2369, 0.9247], ["H", 0.4191, 0.377, 0.8295]]}, "structure_after_r2scan": {"lattice_angstrom": [[11.0, 0.0, 0.0], [-5.5, 9.526, 0.0], [0.0, 0.0, 24.375]], "sites_fractional": [["Mo", 0.132, 0.6964, 0.0497], ["S", 0.8004, 0.3636, 0.9851], ["S", 0.7982, 0.3634, 0.1127], ["Mo", 0.2983, 0.0292, 0.0494], ["S", 0.9662, 0.6969, 0.9851], ["S", 0.9648, 0.6961, 0.1137], ["Mo", 0.1316, 0.1956, 0.0489], ["S", 0.7986, 0.863, 0.9853], ["S", 0.7992, 0.8634, 0.114], ["Mo", 0.299, 0.5305, 0.0495], ["S", 0.9654, 0.1962, 0.9852], ["S", 0.9664, 0.1963, 0.1136], ["Mo", 0.4656, 0.8633, 0.05], ["S", 0.1328, 0.5305, 0.9854], ["S", 0.1326, 0.53, 0.1139], ["Mo", 0.4662, 0.3636, 0.049], ["S", 0.1318, 0.0288, 0.9849], ["S", 0.1318, 0.0297, 0.1134], ["Mo", 0.6327, 0.6971, 0.0501], ["S", 0.2986, 0.3639, 0.985], ["S", 0.2986, 0.3618, 0.1123], ["Mo", 0.7992, 0.0296, 0.0495], ["S", 0.466, 0.6972, 0.9857], ["S", 0.4658, 0.6969, 0.1142], ["Mo", 0.6322, 0.1961, 0.0491], ["S", 0.299, 0.8626, 0.9855], ["S", 0.2986, 0.8632, 0.1139], ["Mo", 0.7992, 0.5305, 0.0491], ["S", 0.4642, 0.1958, 0.9856], ["S", 0.4658, 0.1967, 0.1133], ["Mo", 0.9651, 0.863, 0.0494], ["S", 0.6326, 0.5311, 0.9852], ["S", 0.6322, 0.5297, 0.1137], ["Mo", 0.9665, 0.3633, 0.0495], ["S", 0.632, 0.0287, 0.9854], ["S", 0.6329, 0.0307, 0.1138], ["O", 0.1287, 0.3903, 0.5288], ["Tm", 0.5181, 0.7407, 0.4034], ["O", 0.5128, 0.4501, 0.615], ["Tm", 0.7356, 0.8724, 0.2827], ["O", 0.1581, 0.4123, 0.7489], ["O", 0.4263, 0.5415, 0.5262], ["O", 0.3007, 0.9306, 0.6327], ["O", 0.1803, 0.5556, 0.2847], ["O", 0.3009, 0.0554, 0.3812], ["O", 0.7171, 0.8635, 0.6302], ["O", 0.6471, 0.967, 0.3851], ["Tm", 0.356, 0.122, 0.4683], ["Tm", 0.8282, 0.0423, 0.7903], ["O", 0.4676, 0.8137, 0.4823], ["O", 0.7901, 0.8213, 0.7673], ["O", 0.5898, 0.0745, 0.5547], ["Tm", 0.1718, 0.0106, 0.5903], ["O", 0.064, 0.7548, 0.778], ["Tm", 0.8659, 0.8817, 0.6856], ["O", 0.8925, 0.2987, 0.6246], ["O", 0.5465, 0.136, 0.4334], ["Tm", 0.558, 0.233, 0.5986], ["O", 0.664, 0.7173, 0.2246], ["O", 0.6779, 0.3869, 0.5395], ["O", 0.7102, 0.1634, 0.7786], ["Tm", 0.388, 0.8711, 0.5619], ["Tm", 0.4447, 0.9202, 0.6903], ["O", 0.8755, 0.0957, 0.699], ["O", 0.6249, 0.1934, 0.877], ["O", 0.9876, 0.8379, 0.5578], ["Tm", 0.1394, 0.5987, 0.3671], ["O", 0.22, 0.4149, 0.637], ["Tm", 0.8352, 0.6263, 0.7778], ["O", 0.8686, 0.1117, 0.278], ["O", 0.0946, 0.2031, 0.3479], ["Tm", 0.0748, 0.7406, 0.5053], ["O", 0.2108, 0.6746, 0.5506], ["Tm", 0.5725, 0.33, 0.3744], ["O", 0.0908, 0.9924, 0.6777], ["O", 0.0762, 0.4741, 0.851], ["Tm", 0.1116, 0.2204, 0.6904], ["O", 0.4225, 0.7595, 0.6303], ["O", 0.2596, 0.9349, 0.517], ["O", 0.7431, 0.4786, 0.4291], ["O", 0.4505, 0.3418, 0.4427], ["Tm", 0.2997, 0.348, 0.5711], ["O", 0.3663, 0.1929, 0.5593], ["O", 0.5417, 0.9312, 0.2654], ["O", 0.371, 0.7301, 0.7597], ["O", 0.3053, 0.54, 0.4059], ["O", 0.8877, 0.8679, 0.3333], ["Tm", 0.8407, 0.3396, 0.8436], ["O", 0.7015, 0.5011, 0.3145], ["Tm", 0.269, 0.5811, 0.4894], ["Tm", 0.8332, 0.6723, 0.3759], ["Tm", 0.6514, 0.0368, 0.4756], ["Tm", 0.387, 0.7048, 0.2742], ["O", 0.3358, 0.4711, 0.2367], ["Tm", 0.5223, 0.4262, 0.7035], ["Tm", 0.5504, 0.667, 0.6039], ["O", 0.6833, 0.3848, 0.6673], ["O", 0.322, 0.2532, 0.713], ["O", 0.8153, 0.5295, 0.8607], ["Tm", 0.0709, 0.0032, 0.3869], ["O", 0.546, 0.6882, 0.32], ["Tm", 0.5668, 0.7049, 0.7805], ["Tm", 0.7917, 0.5658, 0.6052], ["Tm", 0.7935, 0.2868, 0.7035], ["O", 0.6749, 0.695, 0.4378], ["O", 0.9187, 0.1937, 0.8519], ["O", 0.6167, 0.8991, 0.8226], ["O", 0.9816, 0.8097, 0.4399], ["O", 0.4219, 0.3682, 0.331], ["O", 0.318, 0.0087, 0.8511], ["Tm", 0.5163, 0.0201, 0.82], ["O", 0.9414, 0.5511, 0.5562], ["O", 0.9272, 0.3545, 0.2299], ["O", 0.7139, 0.668, 0.5524], ["O", 0.1303, 0.62, 0.6793], ["Tm", 0.1208, 0.5918, 0.7802], ["Tm", 0.2517, 0.105, 0.7801], ["O", 0.89, 0.4569, 0.7653], ["Tm", 0.3072, 0.5837, 0.6925], ["Tm", 0.5488, 0.5263, 0.2708], ["O", 0.0684, 0.5735, 0.4521], ["O", 0.5199, 0.6214, 0.6968], ["O", 0.6592, 0.2229, 0.3263], ["Tm", 0.0925, 0.3363, 0.2791], ["O", 0.8017, 0.0101, 0.5306], ["O", 0.6037, 0.5279, 0.7833], ["O", 0.9111, 0.023, 0.4331], ["Tm", 0.0754, 0.4877, 0.6006], ["Tm", 0.8391, 0.8444, 0.497], ["O", 0.616, 0.1055, 0.6621], ["O", 0.092, 0.1543, 0.5862], ["O", 0.8564, 0.2308, 0.4575], ["Tm", 0.4842, 0.0158, 0.3553], ["Tm", 0.1198, 0.8114, 0.6948], ["O", 0.3224, 0.294, 0.8346], ["Tm", 0.8704, 0.1485, 0.3749], ["Tm", 0.8449, 0.421, 0.2995], ["Tm", 0.5986, 0.5075, 0.4918], ["O", 0.3387, 0.9796, 0.745], ["Tm", 0.7643, 0.0714, 0.6113], ["Tm", 0.007, 0.1756, 0.5027], ["O", 0.1783, 0.1667, 0.4595], ["O", 0.0673, 0.1249, 0.7784], ["O", 0.3579, 0.7835, 0.3508], ["Tm", 0.2848, 0.3378, 0.3949], ["Tm", 0.1323, 0.3164, 0.8285], ["O", 0.9771, 0.3673, 0.3458], ["O", 0.8828, 0.692, 0.6824], ["O", 0.975, 0.6219, 0.3373], ["Tm", 0.8531, 0.4148, 0.4825], ["H", 0.5706, 0.0031, 0.2378], ["H", 0.9606, 0.4093, 0.1968], ["H", 0.3315, 0.4733, 0.1971], ["H", 0.8194, 0.1477, 0.2566], ["H", 0.7347, 0.517, 0.8809], ["H", 0.2554, 0.9166, 0.8356], ["H", 0.5695, 0.2065, 0.9044], ["H", 0.42, 0.3667, 0.8311]]}, "definitions": "The barrier for holes is the channel's valence edge less the insulator's, and that for electrons is the insulator's conduction edge less the channel's. By our own rule, the glass's valence edge passes over one filled level for every 20 anions, which in oxides usually puts it 0.2 to 0.7 eV under the highest, and with nitrogen can put it further. Its conduction edge passes over up to as many empty levels that are spread over fewer than ten atoms.", "run_times": ["r²SCAN and HSE06 on the channel in our DFT code, 2 runs (3 to 12 atoms): 8 to 30 s each on 16 vCPUs (AMD EPYC, Intel Xeon).", "melt, quench and vibrations of the glass with PET-MAD, 6 runs (100 atoms): 1,040 to 2,305 s each on 4 vCPUs (AMD EPYC, Intel Xeon).", "r²SCAN relaxation of the glass in our DFT code, 6 runs (100 atoms): 101 to 878 s each on 16 vCPUs (AMD EPYC, Intel Xeon).", "levels of the glass in our DFT code, once with HSE06 and twice with dielectric-dependent PBE0, 6 runs (100 atoms): 205 to 472 s each on 16 vCPUs (AMD EPYC, Intel Xeon).", "melt and quench of the film with PET-MAD, 16 runs (122 atoms): 722 to 2,474 s each on 4 vCPUs (AMD EPYC, Intel Xeon).", "relaxation of the sheet on the film with PET-MAD and D3, 16 runs (158 atoms): 366 to 921 s each on 4 vCPUs (AMD EPYC).", "r²SCAN+rVV10 relaxation of the stack in our DFT code, 16 runs (158 atoms): 73 to 253 s each on 16 vCPUs (AMD EPYC, Intel Xeon)."]}